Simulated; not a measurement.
{"formula": "Cs4Rb2BiSb", "space_group": "P-6m2", "property": "refractive index and optical absorption", "method": {"name": "r²SCAN+rVV10 by independent particles, moved to HSE06's gap, without excitons, local fields, phonons or spin–orbit coupling", "program": "dft", "known_error": "In our test on PbTe, whose gap spin–orbit coupling nearly closes, this method falsely made it a solar cell of 28% efficiency."}, "notes": ["If p, d or f levels of Bi and Sb form a band edge, spin–orbit coupling mixes them, which can brighten a weak or forbidden transition, though not one that parity forbids, and can shrink the spread between polarisations.", "The onsets share the error of HSE06's gap. In our tests on 56 compounds of Tl, Pb or Bi, HSE06 without spin–orbit coupling missed the measured gap by 0.5 eV on average, and was usually too wide.", "The remaining notes are on the crystal's structure and ground state.", "The ground state's two gaps alone don't show whether spin–orbit coupling has inverted the bands.", "Without spin–orbit coupling, the gap in r²SCAN+rVV10 of a compound of Pb, Bi or Po can be far wider than the real one, as it is in PbTe and Bi₂Te₃.", "With spin–orbit coupling a gap in r²SCAN+rVV10 is usually too narrow, unless the bands are inverted, so it needn't be nearer the real one than the gap without."], "caution": "Some of these results are doubtful; see the notes after them.", "structure": {"cell": {"a": 6.412, "c": 11.832}, "sites": [["Cs", "2g", 0, 0, 0.336], ["Cs", "2h", "1/3", "2/3", 0.1677], ["Rb", "1e", "2/3", "1/3", 0], ["Rb", "1f", "2/3", "1/3", 0.5], ["Bi", "1a", 0, 0, 0], ["Sb", "1d", "1/3", "2/3", 0.5]], "relaxed_in": "r²SCAN+rVV10", "starting_structure": "a calculated one from the Open Quantum Materials Database"}, "values": {"refractive_index_at_long_wavelengths": 2.66, "electronic_permittivity": 7.07, "refractive_index_at_589_nm": 1.89, "refractive_index_at_589_nm_by_polarisation": {"across c": 1.62, "along c": 2.42}, "birefringence_at_long_wavelengths": 0.091, "birefringence_at_589_nm": 0.797, "abbe_number": null, "onset_of_direct_absorption_at_1_per_μm_eV": 0.87, "onset_above_band_gap_eV": 0.36, "onset_of_direct_absorption_at_10_per_μm_eV": 1.57, "direct_absorption_at_589_nm_per_μm": 29, "efficiency_of_an_ideal_solar_cell_0.5_μm_thick_by_direct_absorption_percent": 11.6}, "ground_state": {"method": "r²SCAN+rVV10", "program": "dft", "energy_above_hull_meV_per_atom": 16, "magnetic_order": "none"}, "notes_on_the_results": {"notes": ["Spin–orbit coupling takes much of HSE06's least direct gap, so this spectrum, which lacks it, may be far from the real one.", "Every transition is moved up by 0.23 eV, which makes the least direct gap 0.73 eV, as in HSE06. The band gap in HSE06 is 0.50 eV, and without phonons nothing is absorbed between the two.", "The transition across r²SCAN+rVV10's least direct gap, at Γ, is weak: its Kane energy 2|p|²/m is 0.04 eV, as a mean over polarisations (0.06 across c and 0.00 along c). That is summed over the 2 transitions within about 0.03 eV of the lowest. The first transition at that point whose mean Kane energy is 1 eV or more lies 0.32 eV higher.", "Some polarisation reaches 1 per μm at 0.78 eV, and at 1.06 eV all of them do, a spread of 0.28 eV. By axis, it is first reached at 1.06 eV across c and 0.78 eV along c.", "Up to 8 eV, the mean ε₂, smoothed by 0.1 eV, has 5 peaks, of which the lowest in energy and the most prominent are 7.9 at 1.9 eV, 5.1 at 2.4 eV, 7.9 at 2.9 eV and 8.5 at 3.4 eV.", "Light of 589 nm lies above the direct gap, so the index there is the real part of a complex one, which we haven't tested and which can change fast with the wavelength. The mean index doesn't rise from 656 nm to 486, where it is 2.97 and 2.12, so it has no Abbe number.", "Sunlight (AM1.5G) offers 66.6 mA/cm² above the band gap of 0.50 eV, of which a film 500 nm thick on a mirror, with no reflection at its front, absorbs 52.4 by direct transitions. With only the radiative loss of a perfect absorber with that gap, a film's efficiency would be 11.6%.", "Spin–orbit coupling, which is left out, narrows the least direct gap by 0.39 eV, and may move the onsets by as much. A solar cell's efficiency could be far from this one.", "Spin–orbit coupling may invert these bands, which would make this spectrum's edge false."]}, "run_times": {"this_property": ["HSE06 single point with band energies, 2 runs (8 atoms, 75 k-points): 25 s (bands at 5 k-points) and 79 s (bands at 3 k-points) on 16 vCPUs.", "r²SCAN+rVV10 single point with independent-particle optics (8 atoms, 108 k-points, 110 bands, k·p interpolation between the k-points): 89 s on 4 vCPUs (Intel Xeon).", "r²SCAN+rVV10 single point with independent-particle optics (8 atoms, 108 k-points, 1 k-point for the optics, 13 empty bands): 52 s on 4 vCPUs (Intel Xeon).", "Together these used 37 vCPU-minutes."]}}